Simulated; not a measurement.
{"property": "hyperfine couplings of a paramagnetic defect, as ESR and ENDOR would see them", "host": "β-Ga₂O₃", "formula": "Ga2O3", "defect": "N on a site of O next to N on a site of O", "symbol": "N_O–N_O", "charge": -1, "spin_S": "1/2", "lies_on": "site 3 of O's 3 kinds (3 Ga at a mean 1.87 Å in the crystal) and site 3 of O's 3 kinds (3 Ga at a mean 1.87 Å in the crystal)", "method": "Every coupling is calculated by DFT, and not measured, in the plane-wave PAW program VASP 6.6.1 (a patched build), with the tensors as in Szász, Hornos, Marsman and Gali (Phys. Rev. B 88, 075202). Each is under its method's name: the screened hybrid HSE06; DD-PBE0, an unscreened hybrid with a share of 1/ε∞ = 0.265 of exact exchange (with ε∞ from r²SCAN in our DFT code); the meta-GGA r²SCAN; or the GGA PBEsol. With less exact exchange a trapped carrier tends to spread further. The cell has 170 sites, on r²SCAN's lattice from our DFT code, with the Γ point alone, a cutoff of 405 eV and the PAW files Ga_d_GW, N and O. The starting structure and the spin came from an earlier search over sites, shapes and spins, in r²SCAN and HSE06 in our DFT code. HSE06 relaxed it at that spin, aiming at forces under 0.05 eV/Å. Each method was then made self-consistent at that one structure and spin, from HSE06's orbitals. The contact term includes VASP's perturbative term for the core's polarisation at N and O, which VASP finds with a GGA's potential in every method. It leaves out the frozen core's polarisation at Ga. The calculation is scalar-relativistic, with no spin–orbit coupling, and so has no g shift and no orbital term. It has no vibrations either. Nuclear spins, moments and abundances are from EasySpin's table, after Stone (IAEA INDC(NDS)-0658 and 0650).", "lab_check": "For nuclei other than transition-metal guests' own, the method passed its check against 73 measured couplings of 45 centres: HSE06's median error in a coupling's size was 7%, with 65 within 30%. DD-PBE0's was 7%, r²SCAN's 10% and PBEsol's 19%. HSE06's median error in 16 measured quadrupole couplings' sizes was 8%, and 58 of 71 centres had the point group of their source's model. Signs weren't checked, and many of the measured values were read from abstracts or from others' tables. Another 8 measured centres have no finished calculation.", "known_error": "In tests in HSE06 on a few centres, the largest coupling of the atom with the most spin changed by up to 7% in a cell twice as large (5 centres, in SiC, AlN, Si₃N₄ and HfO₂), by up to 3% with a higher cutoff and finer grids (9 centres), and by under 1% when relaxed further (10). In the first two of those tests, weaker couplings changed by up to 11% and 6%. All of those were at the Γ point. For five more centres in smaller cells of InGaZnO₄, In₂O₃ and ZnO, three of them at a mean-value point, the higher cutoff and finer grids changed none by over 4%. In narrower gaps the spin reaches further, and the errors are larger: for Se⁺ in Si, in PBEsol, 512 sites on a mesh changed the nearest Si's coupling by about 20%, and a weaker one by over a factor of two. Each PAW file was tested on a few small radicals or free ions, against all-electron X2C in PySCF in the same functional, with the coupling's operator by our own code. Each isotope below has VASP's error in a for the worst test with s-like spin, and for the worst with pure p or d spin, whose a comes from polarisation alone, where there was such a test. Those errors are percentages of the all-electron HSE06 value, and a positive one lies on the side away from zero. With p or d spin, much of r²SCAN's and PBEsol's difference from HSE06 in a is this error in the core's treatment, so b and the atoms' spins compare the functionals more fairly. The field gradients weren't tested in that way. Quadrupole couplings of B, Zn, Ga, Ge and In may be somewhat off. Searching 61 defects again, with three times the random moves, found a lower state at 7 of their 183 stable charges (4%).", "definitions": "Couplings are for H = S·A·I, with the state's whole spin S, and include the sign of the isotope's magnetic moment. The isotropic part a is the contact term. The axial part b is half of the dipolar principal value of largest size, so an axial tensor has a + 2b along its axis and a − b across it. At g = 2, 28.0 MHz splits a line by 1 mT. Vzz is the electric field gradient's principal value of largest size, and η is |Vxx − Vyy|/|Vzz|. In the methods other than HSE06, b and Vzz are from the principal values whose axes lie nearest to HSE06's. An atom's spin is the net spin, in electrons, of all the space that is nearer to it than to any other atom, so a vacancy's is shared among its neighbours. The parts by angular momentum are those within its PAW sphere, which misses much of a diffuse orbital and can take in some of a neighbour's. Places are in Å from the defect's middle. They and the axes are in the Cartesian frame of the primitive cell below. A small v is a vacancy.", "notes": ["In the search this charge was never the lowest, at any Fermi level in the gap, so it would be seen only out of equilibrium, as after light or irradiation."], "structure_in_HSE06": {"in_words": "One N lies on a 3-fold site of O, with 3 Ga at 1.85 to 1.90 Å. One N lies on a 3-fold site of O, with 3 Ga at 1.85 to 1.90 Å. Those two atoms are 2.44 Å apart.", "atoms_as_element_x_y_z_spin": ["N 0.29 0.00 -1.18 0.48", "N -0.29 0.00 1.18 0.48", "Ga 0.67 -1.51 1.62 0.00", "Ga -0.67 -1.51 -1.62 0.00", "Ga -0.67 1.51 -1.62 0.00", "Ga 0.67 1.51 1.62 0.00", "Ga 2.19 0.00 -1.04 0.00", "Ga -2.19 0.00 1.04 0.00"]}, "spin_on_all_atoms_by_element": {"HSE06": {"Ga": -0.01, "N": 0.97, "O": 0.04}, "DD-PBE0": {"Ga": -0.01, "N": 0.97, "O": 0.04}, "r²SCAN": {"Ga": -0.01, "N": 0.96, "O": 0.05}, "PBEsol": {"Ga": 0.01, "N": 0.92, "O": 0.07}}, "isotopes": {"¹⁴N": {"I": "1", "γ/2π_MHz/T": 3.078, "Q_barn": 0.02044, "natural_abundance_percent": 99.632, "tests_on_radicals": {"with s-like spin": {"all_electron_a_in_HSE06_MHz": 127, "VASP's_error_percent": {"HSE06": 2, "r²SCAN": 13, "PBEsol": 5}}, "with pure p spin": {"all_electron_a_in_HSE06_MHz": 26.2, "VASP's_error_percent": {"HSE06": 6, "r²SCAN": 67, "PBEsol": 22}}, "VASP's_error_in_b_in_HSE06_percent": 3}}, "⁶⁹Ga": {"I": "3/2", "γ/2π_MHz/T": 10.248, "Q_barn": 0.171, "natural_abundance_percent": 60.108, "tests_on_radicals": {"with s-like spin": {"all_electron_a_in_HSE06_MHz": 1783, "VASP's_error_percent": {"HSE06": -1, "r²SCAN": -3, "PBEsol": 0}}, "with pure p spin": {"all_electron_a_in_HSE06_MHz": -310, "VASP's_error_percent": {"HSE06": 22, "r²SCAN": 31, "PBEsol": 5}}, "VASP's_error_in_b_in_HSE06_percent": -2}}, "¹⁷O": {"I": "5/2", "γ/2π_MHz/T": -5.774, "Q_barn": -0.0256, "natural_abundance_percent": 0.038, "tests_on_radicals": {"with s-like spin": {"all_electron_a_in_HSE06_MHz": -275, "VASP's_error_percent": {"HSE06": 3, "r²SCAN": 15, "PBEsol": 6}}, "with pure p spin": {"all_electron_a_in_HSE06_MHz": -58.8, "VASP's_error_percent": {"HSE06": 5, "r²SCAN": 69, "PBEsol": 19}}, "VASP's_error_in_b_in_HSE06_percent": 2}}}, "about_the_shells": "No symmetry was imposed on the runs. The approximate point group has those of the crystal's operations that keep the nearby atoms within 0.07 Å (0.2 Å in a flexible network, if its bonds match), and the main spins and their couplings within 15%, in HSE06 or on a mesh if one was run. Spins and tensors are averaged over it, since the supercell and its k-point often have less symmetry than the defect. Where they split like nuclei by more than that, the group found is too low. A shell is the nuclei of one element that lie about as far from the defect's middle and whose principal values match within about 5% of the largest, by symmetry or by chance. Its values are their mean, and its place, neighbours and axis are those of one of them. Only the defect's own atoms, those with the most spin and the most strongly coupled are given, and none that lies nearly as close to the defect's image in the next cell. The values are for one frozen structure, whose spin can be gathered on fewer atoms than ESR finds. A real centre that hops or tunnels between like distortions shows their average, and one on another of the host's sites may differ.", "approximate_point_group": "C2h", "shells": [{"nucleus": "¹⁴N", "count": 2, "role": "the defect's own and the one with the most spin in HSE06", "place_Å": "0.29 0.00 -1.18", "neighbours": "3 Ga at 1.85 to 1.90 Å", "spin_on_each_atom": {"HSE06": 0.484, "DD-PBE0": 0.485, "r²SCAN": 0.479, "PBEsol": 0.457}, "spin_in_its_sphere_in_HSE06": {"s": 0.024, "p": 0.333}, "isotropic_a_MHz": {"HSE06": 51.9, "DD-PBE0": 52.4, "r²SCAN": 62.1, "PBEsol": 41.8}, "core's_part_of_a_in_HSE06_MHz": -24.6, "axial_b_MHz": {"HSE06": 24.3, "DD-PBE0": 24.4, "r²SCAN": 24.3, "PBEsol": 22.3}, "principal_values_in_HSE06_MHz": [101, 27.6, 27.6], "axis_of_b_in_HSE06": "-0.24 0.00 0.97", "quadrupole_coupling_eQVzz/h_MHz": {"HSE06": 0.81, "DD-PBE0": 0.82, "r²SCAN": 0.71, "PBEsol": 0.55}, "η_in_HSE06": 0.53}, {"nucleus": "⁶⁹Ga", "count": 4, "place_Å": "-0.67 -1.51 -1.62", "from_the_nearest_atom_with_the_most_spin_Å": 1.85, "neighbours": "1 N at 1.85 Å and 3 O at 1.85 to 1.88 Å", "spin_on_each_atom": {"HSE06": -0.001, "DD-PBE0": -0.001, "r²SCAN": -0.001, "PBEsol": 0.003}, "spin_in_its_sphere_in_HSE06": {"s": -0.004, "p": -0.004, "d": 0.005}, "isotropic_a_MHz": {"HSE06": -84.1, "DD-PBE0": -84.9, "r²SCAN": -90.0, "PBEsol": -75.6}, "axial_b_MHz": {"HSE06": 2.33, "DD-PBE0": 2.33, "r²SCAN": 2.6, "PBEsol": 2.74}, "principal_values_in_HSE06_MHz": [-87.1, -85.9, -79.5], "axis_of_b_in_HSE06": "-0.45 -0.19 0.87", "quadrupole_coupling_eQVzz/h_MHz": {"HSE06": -27.5, "DD-PBE0": -27.7, "r²SCAN": -26.8, "PBEsol": -26.0}, "η_in_HSE06": 0.59}, {"nucleus": "⁶⁹Ga", "count": 2, "place_Å": "2.19 0.00 -1.04", "from_the_nearest_atom_with_the_most_spin_Å": 1.9, "neighbours": "1 N at 1.90 Å and 5 O at 1.97 to 2.15 Å", "spin_on_each_atom": {"HSE06": -0.001, "DD-PBE0": -0.001, "r²SCAN": -0.002, "PBEsol": 0.001}, "spin_in_its_sphere_in_HSE06": {"s": -0.004, "p": -0.003, "d": 0.003}, "isotropic_a_MHz": {"HSE06": -82.5, "DD-PBE0": -83.3, "r²SCAN": -87.6, "PBEsol": -72.3}, "axial_b_MHz": {"HSE06": 1.87, "DD-PBE0": 1.86, "r²SCAN": 2.0, "PBEsol": 2.12}, "principal_values_in_HSE06_MHz": [-84.4, -84.2, -78.7], "axis_of_b_in_HSE06": "0.32 0.00 0.95", "quadrupole_coupling_eQVzz/h_MHz": {"HSE06": -35.5, "DD-PBE0": -35.7, "r²SCAN": -34.6, "PBEsol": -33.8}, "η_in_HSE06": 0.48}, {"nucleus": "¹⁷O", "count": 4, "place_Å": "-2.09 -1.60 -0.39", "from_the_nearest_atom_with_the_most_spin_Å": 2.88, "neighbours": "4 Ga at 1.88 to 2.15 Å", "spin_on_each_atom": {"HSE06": -0.003, "DD-PBE0": -0.004, "r²SCAN": -0.003, "PBEsol": -0.002}, "spin_in_its_sphere_in_HSE06": {"p": -0.002}, "isotropic_a_MHz": {"HSE06": 4.56, "DD-PBE0": 4.68, "r²SCAN": 4.21, "PBEsol": 3.14}, "core's_part_of_a_in_HSE06_MHz": -0.25, "axial_b_MHz": {"HSE06": -0.19, "DD-PBE0": -0.19, "r²SCAN": -0.2, "PBEsol": -0.18}, "principal_values_in_HSE06_MHz": [4.92, 4.58, 4.19], "quadrupole_coupling_eQVzz/h_MHz": {"HSE06": -2.13, "DD-PBE0": -2.12, "r²SCAN": -2.04, "PBEsol": -2.09}, "η_in_HSE06": 0.95}, {"nucleus": "¹⁷O", "count": 2, "place_Å": "1.10 0.00 -4.23", "from_the_nearest_atom_with_the_most_spin_Å": 3.15, "neighbours": "3 Ga at 1.84 to 1.95 Å", "spin_on_each_atom": {"HSE06": 0.009, "DD-PBE0": 0.009, "r²SCAN": 0.011, "PBEsol": 0.013}, "spin_in_its_sphere_in_HSE06": {"p": 0.007}, "isotropic_a_MHz": {"HSE06": -1.66, "DD-PBE0": -1.66, "r²SCAN": -2.3, "PBEsol": -1.76}, "core's_part_of_a_in_HSE06_MHz": 1.14, "axial_b_MHz": {"HSE06": -1.53, "DD-PBE0": -1.51, "r²SCAN": -1.82, "PBEsol": -1.93}, "principal_values_in_HSE06_MHz": [-4.71, -0.14, -0.13], "axis_of_b_in_HSE06": "-0.20 0.00 0.98", "quadrupole_coupling_eQVzz/h_MHz": {"HSE06": 6.61, "DD-PBE0": 6.6, "r²SCAN": 6.45, "PBEsol": 6.51}, "η_in_HSE06": 0.04}, {"nucleus": "¹⁷O", "count": 4, "place_Å": "-1.15 -1.53 -3.42", "from_the_nearest_atom_with_the_most_spin_Å": 3.07, "neighbours": "3 Ga at 1.86 to 1.94 Å", "spin_on_each_atom": {"HSE06": 0.005, "DD-PBE0": 0.005, "r²SCAN": 0.006, "PBEsol": 0.007}, "spin_in_its_sphere_in_HSE06": {"p": 0.004}, "isotropic_a_MHz": {"HSE06": -1.39, "DD-PBE0": -1.37, "r²SCAN": -1.78, "PBEsol": -2.13}, "core's_part_of_a_in_HSE06_MHz": 0.76, "axial_b_MHz": {"HSE06": -1.11, "DD-PBE0": -1.1, "r²SCAN": -1.22, "PBEsol": -1.29}, "principal_values_in_HSE06_MHz": [-3.61, -0.29, -0.27], "axis_of_b_in_HSE06": "0.61 0.38 0.70", "quadrupole_coupling_eQVzz/h_MHz": {"HSE06": 5.25, "DD-PBE0": 5.24, "r²SCAN": 5.09, "PBEsol": 5.18}, "η_in_HSE06": 0.31}, {"nucleus": "¹⁷O", "count": 4, "place_Å": "2.59 -1.54 -2.20", "from_the_nearest_atom_with_the_most_spin_Å": 2.95, "neighbours": "3 Ga at 1.83 to 1.97 Å", "spin_on_each_atom": {"HSE06": 0.004, "DD-PBE0": 0.004, "r²SCAN": 0.005, "PBEsol": 0.006}, "spin_in_its_sphere_in_HSE06": {"p": 0.004}, "isotropic_a_MHz": {"HSE06": -1.04, "DD-PBE0": -1.03, "r²SCAN": -1.25, "PBEsol": -1.42}, "core's_part_of_a_in_HSE06_MHz": 0.63, "axial_b_MHz": {"HSE06": -1.01, "DD-PBE0": -0.99, "r²SCAN": -1.13, "PBEsol": -1.23}, "principal_values_in_HSE06_MHz": [-3.05, -0.05, -0.02], "axis_of_b_in_HSE06": "0.79 -0.56 -0.25", "quadrupole_coupling_eQVzz/h_MHz": {"HSE06": 5.08, "DD-PBE0": 5.07, "r²SCAN": 4.93, "PBEsol": 5.0}, "η_in_HSE06": 0.46}, {"nucleus": "¹⁷O", "count": 4, "place_Å": "0.30 -3.06 -1.37", "from_the_nearest_atom_with_the_most_spin_Å": 3.07, "neighbours": "3 Ga at 1.82 to 1.94 Å", "spin_on_each_atom": {"HSE06": -0.001, "DD-PBE0": -0.001, "r²SCAN": -0.001, "PBEsol": -0.001}, "isotropic_a_MHz": {"HSE06": 1.11, "DD-PBE0": 1.13, "r²SCAN": 1.19, "PBEsol": 1.03}, "core's_part_of_a_in_HSE06_MHz": -0.07, "axial_b_MHz": {"HSE06": 0.1, "DD-PBE0": 0.1, "r²SCAN": 0.1, "PBEsol": 0.13}, "principal_values_in_HSE06_MHz": [1.32, 1.05, 0.97], "axis_of_b_in_HSE06": "0.94 -0.29 0.18", "quadrupole_coupling_eQVzz/h_MHz": {"HSE06": 6.59, "DD-PBE0": 6.57, "r²SCAN": 6.45, "PBEsol": 6.53}, "η_in_HSE06": 0.13}], "agreement_between_methods": {"about": "Each is against HSE06. The overlap is 1 − Σ|s − s′|/Σ(|s| + |s′|) over all atoms, and is 1 where their spins are the same. The counts and the mean are over the shells above that have a principal value of 5 MHz or more in HSE06, and the mean is of the changes' sizes, in the principal value whose axis lies nearest to that of HSE06's largest. DD-PBE0 has nearly HSE06's share of exact exchange in this host, so their agreement is little test.", "DD-PBE0": {"overlap_of_the_atoms'_spins": 1.0, "shells_with_the_same_sign_of_a": "3 of 3", "same_strongest_shell": true, "mean_change_in_the_largest_principal_value_percent": 1}, "r²SCAN": {"overlap_of_the_atoms'_spins": 0.99, "shells_with_the_same_sign_of_a": "3 of 3", "same_strongest_shell": true, "mean_change_in_the_largest_principal_value_percent": 8}, "PBEsol": {"overlap_of_the_atoms'_spins": 0.95, "shells_with_the_same_sign_of_a": "3 of 3", "same_strongest_shell": true, "mean_change_in_the_largest_principal_value_percent": 12}}, "host_crystal": {"space_group": "C2/m", "primitive_cell_Å": ["0.0000 3.0398 0.0000", "-1.3888 0.0000 5.6410", "6.1283 -1.5199 0.0022"], "supercell_matrix": [[-2, -2, -1], [-4, 1, 0], [1, -1, -2]], "nearest_image_Å": 12.6}, "run_times": ["a rough start in PBEsol or PBEsol+U, an HSE06 relaxation, and the couplings in HSE06 and then in the three other methods, in VASP (170 atoms): 7,064 s on 32 vCPUs (Intel Xeon)."]}